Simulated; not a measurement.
{"formula": "Li2Zr2CoIrSn2", "space_group": "P-4m2", "property": "band gap", "method": {"name": "HSE06, without phonons or spin–orbit coupling, but for the values that name the coupling", "program": "our DFT code", "known_error": "In our tests on eight compounds of Cr, Fe, Co or Ni without moments, HSE06's gap was always wider than the measured one, by 0.5 to 2.3 eV, about as much as it lay above plain r²SCAN's."}, "notes": ["In our tests on eight semiconductors of Ru or Ir, HSE06's gaps were 0.3 eV wider than measured on average, and r²SCAN's were the nearer in six.", "HSE06's band edges were sought on its k-mesh, at points where the ground state's bands lie at or near their edges, and where its own levels pointed to a narrower gap. So a place that symmetry doesn't fix is usually taken from those bands, and is only rough.", "The change that spin–orbit coupling makes to the gap is from HSE06 made self-consistent with it.", "Coordinates of k are in the reciprocal axes of the conventional cell.", "The remaining notes are on the crystal's structure and ground state.", "r²SCAN puts the magnetic metals Cr, Fe and Co too low in energy beside many of their compounds, so one that has been made can seem unstable, most of all where that element is among its competing phases."], "structure": {"cell": {"a": 4.494, "c": 6.391}, "sites": [["Li", "1a", 0, 0, 0], ["Li", "1c", 0.5, 0.5, 0.5], ["Zr", "2g", 0, 0.5, 0.2434], ["Co", "1b", 0.5, 0.5, 0], ["Ir", "1d", 0, 0, 0.5], ["Sn", "2g", 0, 0.5, 0.7589]], "relaxed_in": "r²SCAN", "starting_structure": "a calculated one from the Open Quantum Materials Database"}, "values": {"band_gap_eV": 1.38, "gap_type": "indirect", "valence_top_at": "R", "conduction_bottom_at": "M", "least_direct_gap_eV": 1.91, "least_direct_gap_at": "near k = (0.28, 0.28, 0)", "band_gap_with_spin_orbit_eV": 1.39, "least_direct_gap_with_spin_orbit_eV": 1.88}, "ground_state": {"method": "r²SCAN", "program": "our DFT code", "energy_above_hull_meV_per_atom": 8, "band_gap_eV": 1.03, "band_gap_with_spin_orbit_eV": 1.03, "magnetic_order": "none"}, "repeats": [{"of": "relaxation and ground state", "report": ["VASP relaxed Li₂Zr₂CoIrSn₂ again in r²SCAN, from our DFT code's structure but with its own starting spins, with VASP's own PAW files and energies of the elements. Our DFT code's values are in brackets.", "It has space group P-4m2, with a = 4.496 Å (4.494 Å), c = 6.391 Å (6.391 Å), and no atom shifted by more than 0.002 Å within the cell.", "Formation energy: −0.642 eV per atom (−0.644).", "Volume: 16.15 Å³ per atom (16.13).", "Gap in HSE06: 1.38 eV (1.38).", "Gap in r²SCAN: 1.03 eV (1.03).", "For the gap, VASP ran HSE06 on a coarse k-mesh. Its gap is corrected by the change in our DFT code's from that mesh to the ground state's, which is under 0.01 eV."], "run_times": {"this_calculation": ["The learned potential PET-OMat, finite-difference Hessian to precondition DFT's relaxation (8 atoms): 11 s on 4 vCPUs (AMD EPYC).", "Our DFT code, HSE06 single point with band energies (8 atoms, 32 k-points, bands at 3 k-points): 22 s on 16 vCPUs (Intel Xeon)."]}}], "run_times": {"this_property": ["Our DFT code, HSE06 single point with band energies, 2 runs (8 atoms): 10 s (32 k-points, bands at 1 k-point) and 11 s (108 k-points, bands at 8 k-points) on 16 vCPUs.", "Our DFT code, HSE06+SOC single point with band energies (8 atoms, 32 k-points, bands at 1 k-point): 28 s on 16 vCPUs (AMD EPYC).", "Together these used 13 vCPU-minutes."]}}